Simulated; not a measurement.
{"formula": "BaSr2MnCl8", "space_group": "P2/m", "property": "electric field gradients and quadrupole couplings", "method": {"name": "r²SCAN+U+rVV10 (U = 1.7 eV on Mn)", "program": "dft", "known_error": "In our tests on 74 crystals, none a known magnet or with a U, 83 quadrupole couplings lay typically 10% from the measured ones, but small ones can be far off, and in four salts with nearly degenerate d orbitals Fe's Mössbauer splittings were mostly 1.6 to 3 times too large."}, "notes": ["The gradients are for atoms at rest. Vzz is the tensor's principal value of largest size. A coupling is the size of eQVzz/h, for the isotope's tabulated quadrupole moment Q (Stone, IAEA, INDC(NDS)-0833, 2021). A site's number counts its element's sites in the structure's order.", "The gradients are those of the magnetic state, whose order, uneven filling of the orbitals or slight distortion can give a site a gradient or an asymmetry that the structure's symmetry forbids. Where it makes a site's atoms differ, the largest is given. An NQR line leaves out the hyperfine field of that order, which would split it.", "The remaining notes are on the crystal's structure and ground state.", "In our tests on five chlorides and bromides, the gap in r²SCAN with a U was up to 1.5 eV too narrow.", "r²SCAN+U+rVV10 can choose the wrong magnetic order, or give one to a crystal that really has none."], "caution": "The crystal's structure or ground state is in some doubt; see the notes after the results.", "values": {"sites": {"Ba": {"Vzz_1e21_V_per_m2": 10.2, "asymmetry": 0.39, "isotope": "137Ba", "quadrupole_coupling_size_MHz": 58.2, "highest_NQR_line_MHz": 29.8}, "Sr": {"Vzz_1e21_V_per_m2": 3.2, "asymmetry": 0.06, "isotope": "87Sr", "quadrupole_coupling_size_MHz": 23.6, "highest_NQR_line_MHz": 3.93}, "Mn": {"Vzz_1e21_V_per_m2": 1.23, "asymmetry": 0.06, "isotope": "55Mn", "quadrupole_coupling_size_MHz": 9.84, "highest_NQR_line_MHz": 2.95}, "Cl1": {"Vzz_1e21_V_per_m2": -2.03, "asymmetry": 0.55, "Vzz_axis": "at 63° to its shortest bond (to Sr)", "isotope": "35Cl", "quadrupole_coupling_size_MHz": 4.01, "highest_NQR_line_MHz": 2.1}, "Cl2": {"Vzz_1e21_V_per_m2": 6.92, "asymmetry": 0.75, "Vzz_axis": "towards a neighbouring Mn", "isotope": "35Cl", "quadrupole_coupling_size_MHz": 13.7, "highest_NQR_line_MHz": 7.45}, "Cl3": {"Vzz_1e21_V_per_m2": 5.79, "asymmetry": 0.7, "Vzz_axis": "towards a neighbouring Mn", "isotope": "35Cl", "quadrupole_coupling_size_MHz": 11.4, "highest_NQR_line_MHz": 6.17}}}, "structure": {"cell": {"a": 6.484, "b": 8.761, "c": 6.348, "beta": 89.87}, "sites": [["Ba", "1a", 0, 0, 0], ["Sr", "2l", 0.5, 0.2651, 0.5], ["Mn", "1b", 0, 0.5, 0], ["Cl", "2m", 0.2562, 0, 0.6052], ["Cl", "2n", 0.2325, 0.5, 0.667], ["Cl", "4o", 0.2345, 0.2874, 0.1373]], "relaxed_in": "r²SCAN+U+rVV10 (U = 1.7 eV on Mn)", "starting_structure": "a calculated one from the Alexandria database"}, "ground_state": {"method": "r²SCAN+U+rVV10", "program": "dft", "energy_above_hull_meV_per_atom": 98, "magnetic_order": "ferromagnetic", "kind_of_order_is_decided_in_this_method": false}, "notes_on_the_results": {"notes": ["By Löwdin's projections, Cl1's p orbital along the axis of Vzz holds 1.86 electrons, and the two across it 1.82 each on average; Cl2's p orbital along the axis of Vzz holds 1.80 electrons, and the two across it 1.88 each on average; Cl3's p orbital along the axis of Vzz holds 1.82 electrons, and the two across it 1.87 each on average. These counts move charge from anions to cations, so they compare only between sites with like neighbours, and to about 0.03 electron. In our tests an imbalance of under 0.2 electron followed the gradient poorly.", "The remaining notes are on the crystal's structure and ground state.", "The magnetic order is undecided, since the lowest states are too close to rank with confidence.", "The gap depends on the order: in r²SCAN+U+rVV10 and on the same k-points, another state, with opposed spins and no net moment, has a gap that is 0.19 eV wider."]}, "run_times": {"this_property": ["r²SCAN+U+rVV10 single point with electric field gradients (12 atoms, 108 k-points, spin-polarised): 34 s on 16 vCPUs (Intel Xeon).", "r²SCAN+U+rVV10 single point (12 atoms, 108 k-points, spin-polarised): 44 s on 16 vCPUs (Intel Xeon).", "Together these used 21 vCPU-minutes."]}}